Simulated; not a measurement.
{"formula": "BaAu2SnSe3S", "space_group": "P1", "property": "relaxed structure and formation energy", "method": {"name": "r²SCAN+rVV10", "program": "our DFT code", "known_error": "On compounds with a large volume per atom in our tests, it missed measured formation enthalpies by 0.06 eV per atom and volumes by 1.7% on average. Its competing phases and elements may have used any of our builds. Put on one zero, their energies agreed within 0.13 meV per atom in nine of ten, but about one magnetic run in fifty ended in another state."}, "notes": ["A learned potential took the relaxation's first steps, and DFT finished it. No distortion of lower symmetry was looked for, except any that an order of spins or orbitals brings, so the crystal may be unstable against one.", "The values with spin–orbit coupling rest on a further run, with no atom moved. All the others leave it out. In our tests on six compounds, our DFT code and VASP differed by 0.01 eV per atom on average in the coupling's effect on the formation energy.", "The hull is built from a list of measured and predicted phases of these elements, in the same method. Most of those were relaxed by a learned potential and then loosely by DFT, which in a few left the potential's cell as it was.", "In our tests the cohesive energies of 22 transition metals missed by 0.4 eV per atom on average, and a compound carries its elements' errors in proportion.", "A label such as Au1 counts that element's sites, in the structure's order.", "Our list of phases has no other structure of this formula, so none was compared."], "caution": "Some of these results are doubtful; see the notes after them.", "values": {"formation_energy_eV_per_atom": -0.817, "energy_above_hull_meV_per_atom": 27, "cohesive_energy_eV_per_atom": 3.88, "band_gap_eV": 0.88, "gap_is_direct": false, "least_direct_gap_eV": 0.97, "density_g_per_cm3": 6.79, "volume_Å3_per_atom": 28.1, "magnetic_order": "none", "formation_energy_with_spin_orbit_eV_per_atom": -0.804, "band_gap_with_spin_orbit_eV": 0.84, "least_direct_gap_with_spin_orbit_eV": 0.94, "dimensions_of_bonding": 3, "is_polar": true, "nearest_neighbours_Å": {"Au–S": 2.33, "Sn–S": 2.43, "Au–Se": 2.44, "Ba–S": 3.33}, "neighbours": {"Ba": "2 S at 3.33 and 3.54 Å and 6 Se at 3.37 to 3.56 Å", "Au1": "3 Se (2 at 2.44 and 1 at 3.24 Å, the nearest two 179° apart), 1 Au at 2.94 Å and 1 S at 3.17 Å [AuSe₃S, with angles of 82 to 179°; 1 more Se at 3.81 Å]", "Au2": "1 S at 2.33 Å, 3 Se (1 at 2.45 and 2 at 3.14 Å) and 1 Au at 2.94 Å [AuSSe₃, with angles of 80 to 178°]", "Sn": "1 S at 2.43 Å and 3 Se (1 at 2.55 and 2 at 2.56 Å) [SnSSe₃ tetrahedron]", "Se1, Se2 and Se3": "2 Au (1 at 2.44 to 2.45 and 1 at 3.14 to 3.24 Å), 1 Sn at 2.55 to 2.56 Å and 2 Ba at 3.37 to 3.56 Å", "S": "2 Au at 2.33 and 3.17 Å, 1 Sn at 2.43 Å and 2 Ba at 3.33 and 3.54 Å"}, "shortest_distances_of_other_pairs_Å": {"Au–Sn": 3.59}, "lowest_mixture_of_other_formulas": [{"formula": "BaAu2SnSe4", "space_group": "C222_1", "share_of_atoms": 0.667, "formation_energy_eV_per_atom": -0.826, "structure_is_by_analogy": true}, {"formula": "BaSnS3", "space_group": "Pnma", "share_of_atoms": 0.208, "formation_energy_eV_per_atom": -1.373, "structure_is_from": "the Materials Project"}, {"formula": "AuSe", "space_group": "C2/m", "share_of_atoms": 0.083, "formation_energy_eV_per_atom": -0.088, "structure_is_from": "the Materials Project"}, {"formula": "Au", "share_of_atoms": 0.042}], "energy_above_that_mixture_meV_per_atom": 27}, "structure": {"cell": {"a": 6.632, "b": 6.685, "c": 6.706, "alpha": 103.27, "beta": 119.15, "gamma": 106.07}, "sites": [["Ba", "1a", 0, 0, 0], ["Au", "1a", 0.4979, 0.6773, 0.1761], ["Au", "1a", 0.5022, 0.3133, 0.837], ["Sn", "1a", 0.9932, 0.4906, 0.4942], ["Se", "1a", 0.0248, 0.4917, 0.8902], ["Se", "1a", 0.3996, 0.4912, 0.5414], ["Se", "1a", 0.9714, 0.8594, 0.4651], ["S", "1a", 0.6154, 0.1457, 0.1185]], "relaxed_in": "r²SCAN+rVV10", "before_relaxation": {"source": "a calculated one from the Open Quantum Materials Database", "space_group": "P1", "cell": {"a": 6.759, "b": 6.839, "c": 6.842, "alpha": 103.04, "beta": 119.56, "gamma": 106.03}, "sites": [["Ba", "1a", 0, 0, 0], ["Au", "1a", 0.4927, 0.6748, 0.1729], ["Au", "1a", 0.4986, 0.3125, 0.8321], ["Sn", "1a", 0.9896, 0.4911, 0.4906], ["Se", "1a", 0.0211, 0.4944, 0.8849], ["Se", "1a", 0.3925, 0.4864, 0.5363], ["Se", "1a", 0.9644, 0.8566, 0.4642], ["S", "1a", 0.6171, 0.1494, 0.1133]]}}, "notes_on_the_results": {"notes": ["Through its 6 Se and 2 S, Ba shares edges with 8 Au and 2 Sn, and corners with 8 Ba and 4 Sn. Through its 3 Se and 1 S, each Au shares edges with 4 Ba, and corners with 4 Au (Au–S/Se–Au 145 to 151°) and 4 Sn. Through its 3 Se and 1 S, Sn shares edges with 2 Ba, and corners with 4 Ba and 8 Au.", "The formation energy is relative to bcc Ba, fcc Au, grey Sn, trigonal Se and orthorhombic S₈.", "No moments survive from a start with parallel spins.", "The band gap is indirect, from the zone-boundary point k = (−0.5, 0.5, 0.5) to Γ. The least direct gap lies at the zone-boundary point k = (−0.5, 0.5, 0.5). Here k is in the reciprocal axes of the conventional cell.", "At its size, the gap in r²SCAN+rVV10 is typically 20 to 40% too narrow, by our tests, and can be under half the real one."]}, "run_times": {"relaxation_and_ground_state": ["The learned potential PET-MAD, first guess at the structure, which DFT may not use (8 atoms): 12 s on 4 vCPUs (AMD EPYC).", "Our DFT code, r²SCAN+rVV10 single point, 2 runs (8 atoms): 18 s (4×4×4 k-mesh) and 27 s (48 k-points, spin-polarised) on 4 vCPUs (AMD EPYC).", "Our DFT code, r²SCAN+rVV10 single point (8 atoms, 6×6×6 k-mesh): 16 s on 16 vCPUs (AMD EPYC).", "Our DFT code, r²SCAN+rVV10 relaxation (8 atoms, 48 k-points, 7 steps): 18 s on 16 vCPUs (AMD EPYC).", "Our DFT code, r²SCAN+rVV10 single point with band energies, 2 runs (8 atoms, 5×5×5 k-mesh): 12 s (bands at 14 k-points) and 24 s (bands at 260 k-points) on 16 vCPUs (AMD EPYC).", "Our DFT code, r²SCAN+rVV10+SOC single point with band energies (8 atoms, 4×4×4 k-mesh, bands at 13 k-points): 24 s on 16 vCPUs (AMD EPYC).", "Together these used 29 vCPU-minutes."]}}